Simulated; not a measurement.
{"formula": "YScPt2Ga2", "space_group": "P-3m1", "property": "phonon-limited electrical resistivity", "method": {"name": "Harmonic phonons and their coupling to the electrons by linear response in r²SCAN, without spin–orbit coupling, and then the Boltzmann equation, whose result our own script scales to the converged plasma energy", "program": "dft", "known_error": "In our tests it gave 0.35 to 1.6 times the measured resistivities of 37 compounds, and typically 0.85 times."}, "notes": ["Y and Sc are ordered here on sites with like surroundings, over which a real sample may mix them at random. The resistivity is the ordered model's. Scattering by disorder is left out, and can far outweigh the phonons', so the disordered alloy's may be many times higher.", "The mesh of phonons stands for a supercell 17 Å wide. The electrons' smearing of 0.4 eV, with which the phonons were calculated, can hide a weak charge-density wave. For the sums over the Fermi surface, the phonons and their coupling were interpolated onto a much denser mesh.", "The resistivity that is given without an axis is the inverse of the conductivity's mean over directions, the mean free path is a mean too, and the plasma energy a root mean square.", "Spin–orbit coupling is left out, which may matter with Pt.", "In our tests on 20 superconductors, λ in r²SCAN was typically 1.5 times the value inferred from experiment."], "structure": {"cell": {"a": 4.396, "c": 6.639}, "sites": [["Y", "1a", 0, 0, 0], ["Sc", "1b", 0, 0, 0.5], ["Pt", "2d", "1/3", "2/3", 0.2801], ["Ga", "2d", "1/3", "2/3", 0.7156]], "relaxed_in": "r²SCAN", "starting_structure": "a calculated one from the Alexandria database"}, "values": {"resistivity_300K_microohm_cm": 30, "resistivity_by_axis_300K_microohm_cm": {"a": 31, "c": 28}, "resistivity_rise_300K_percent_per_K": 0.35, "resistivity_77K_microohm_cm": 6.3, "resistivity_of_8nm_wire_along_best_of_three_axes_300K_microohm_cm": 35, "current_weighted_mean_free_path_300K_nm": 4.9, "drude_lifetime_300K_fs": 6.4, "electronic_thermal_conductivity_by_wiedemann_franz_300K_W_per_m_K": 24, "plasma_energy_eV": 5.1, "plasma_energy_by_axis_eV": {"a": 4.8, "c": 5.5}, "root_mean_square_fermi_speed_1e6_m_per_s": 0.63, "states_of_both_spins_at_fermi_level_per_eV_per_atom": 0.45, "electron_phonon_coupling_lambda": 0.59, "transport_electron_phonon_coupling": 0.66, "phonon_energy_below_which_half_of_the_transport_coupling_lies_meV": 8.2, "phonon_energy_below_which_half_of_the_resistivity_at_77K_lies_meV": 7.4}, "ground_state": {"method": "r²SCAN", "program": "dft", "energy_above_hull_meV_per_atom": 13, "magnetic_order": "none"}, "notes_on_the_results": {"notes": ["In μΩ cm, the resistivity is 1207 times the transport coupling, λ_tr, over the square of the plasma energy in eV, times 0.98 for how fully 300 K excites the phonons, and times 0.98 for the rest: the current favours the states that scatter least, and the bands change within kT of the Fermi level. The rise with temperature and the value at 77 K are by Ziman's formula, which at 77 K lay 10 to 80% above the full Boltzmann equation in our tests.", "The wire is a square one along c, the best of three directions at right angles, whose walls scatter every electron diffusely. Wires in other directions may differ: in our two tests on cubic metals, they gave up to 7% more in NiAl, and about twice as much in ReO₃.", "The mean free path isn't scaled to the converged plasma energy, and its convergence with the mesh for the Fermi surface wasn't checked. With an eighth of the points on the mesh for the Fermi surface, the resistivity comes out within 1%, and the wire's differs by 1%. The full mesh's density of states is within 3% of the converged one. There were 2 runs, in which the phonons' mesh, the k-points and the Fermi surface's mesh stood for supercells of the following widths. At 13, 40 and 106 Å, the softest phonons depended much on their interpolation, and λ was 0.60. The run at 17, 33 and 100 Å gave this result. At q = (0.5, 0, 0.5) in the reciprocal axes of the cell that is given, where a distortion would double the primitive cell, the phonons are merely interpolated, so an instability there could be missed."]}, "run_times": {"this_property": ["r²SCAN single point, 2 runs (6 atoms): 7 s (108 k-points) and 19 s (972 k-points) on 4 vCPUs (Intel Xeon).", "r²SCAN relaxation (6 atoms, 450 k-points, 3 steps): 11 s on 4 vCPUs (Intel Xeon).", "r²SCAN DFPT electron–phonon coupling with its ground state, Boltzmann resistivity and Eliashberg equations, 2 runs (6 atoms): 13 min (486 k-points, 18-point q-mesh, 9,216-point fine k- and q-mesh) and 53 min (288 k-points, 36-point q-mesh, 7,776-point fine k- and q-mesh) on 60 vCPUs (Intel Xeon).", "Together these used 66 vCPU-hours."]}}